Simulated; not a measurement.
{"property": "core-level binding energies and their shifts (XPS)", "surface": "bare CoSi₂(111), ending in a Si–Co–Si trilayer", "species": "CF3COOH (trifluoroacetic acid), adsorbed whole. 2 of its O are each bonded to 1 Si of the surface; 1 of its C is bonded to 1 Si of the surface.", "structure_from": "r²SCAN+rVV10 in our DFT code relaxed it, after a search with a learned potential. It's the lowest structure found in which the adsorbate stays whole, but the search also met a lower product of a reaction. In that functional it lies at -1.20 eV from the clean slab and the free adsorbate.", "series": ["Core levels after adsorption of the carboxylic acids, RCOOH, on bare CoSi₂(111), ending in a Si–Co–Si trilayer, changing the group R", "Core levels after adsorption of CF3COOH on bare silicides and aluminides, changing the compound"], "slab": "The slab was cut from the bulk crystal, with 3 Si–Co–Si trilayers. The lowest is held at the bulk's places. Here its cell has 54 Si, 27 Co, 2 O, 2 C, 3 F and H in all, on 1.10 nm², which makes 0.91 of the added species per nm².", "definition": "A binding energy is the energy that takes one electron out of that atom's core shell, with the other electrons relaxed and the nuclei held, as in the main line of an X-ray photoelectron spectrum (XPS). It counts from the Fermi level. For a shift from a gas, the clean face's work function is added. A shift is this line less the other, so that a positive one is a higher binding energy. Its initial-state part is the change in the depth of the shell's Kohn–Sham level without a hole, and its final-state part is the rest, which is negative where the hole is better screened. Satellites, multiplets and vibrations are left out.", "method": "Plane-wave PAW DFT in VASP 6.6.1, in r²SCAN, RPBE and PBEsol, all on that one structure, with a cutoff of 450 eV, real-space projectors, Gaussian smearing of 0.15 eV, a shifted 3×3 mesh, and the Coulomb kernel cut off across the vacuum. The PAW files are Si_GW, Co, O, C, F and H. Each energy is the difference of two self-consistent total energies, with and without the hole (ΔSCF). The hole is spherical and has no spin, and the rest of the core is frozen. The runs have no spin. The electron goes to the Fermi level. Our own classical correction, for a charge and its mirror image with the calculated dipole, takes out the repulsion of the hole's periodic images. Charges are Bader's, from critic2, and count the hole's own. They're only a rough guide to a shift, since a hole makes its atom's basin swell, and the border between two atoms of one element moves easily. So a species' gain of Bader electrons overstates what the hole draws from the slab, most of all where its atom is bonded to the surface. A bond here is a distance within about 0.4 Å of the sum of two covalent radii.", "scale": "The calculation gives only differences, so each functional is made to match one measured line of each element, which no shift depends on: O 1s at 539.9 eV in H2O gas (as given by Ozaki et al., 2016); C 1s at 290.84 eV in CH4 gas (as given by Wang and Chong, 2025); F 1s at 694.31 eV in HF gas (as given by Beach, 1985); Si 2p3/2 at 107.1 eV in SiH4 gas (our estimate from the 107.3 eV that Ozaki et al., 2016 give for Si 2p, which we take for the doublet's centre); Co 2p3/2 at 778.06 eV from the Fermi level in CoTe₂ (as given by Shelke et al., 2025).", "known_errors": "Our lab check was on faces of metals, clean and with atoms or small molecules. r²SCAN missed 19 measured shifts of the substrate's own top atoms by 0.07 eV on average, or 20% of their mean size (RPBE by 0.06 eV and PBEsol by 0.06 eV), and by 0.1 at most, and had the right sign in 15 of the 15 of 0.2 eV or more. It missed 34 binding energies by 0.20 eV on average, or 0.05% (RPBE by 0.26 eV and PBEsol by 0.27 eV), and by 0.7 at most. In a change of those from one species or surface to another it missed by 0.29 eV, or 23% of the changes' mean size. That met our own marks. It had no case like this one, with such a species on this sort of substrate, so these values' errors may be larger. The scale of Co is set in a metallic crystal, and carries over to other materials less well. On such scales r²SCAN's binding energies of gases were off from measurements by -0.1 to +0.1 eV for Sn, -1.2 to -0.3 eV for Ti, -1.1 to -0.3 eV for Cr, +0.3 to +0.4 eV for Fe and +0.2 to +0.9 eV for Co (at most 0.3%), and no other element was tested. A distance between such a line and another element's has that error too, and shifts between like compounds should be surer. On the molecules by which we chose the PAW files, r²SCAN's shifts differed on average from those of all-electron PySCF, whose whole core relaxes, by 0.03 eV for O (2%; 8 molecules; 0.05 eV in the final-state part alone), 0.05 eV for C (1%; 10 molecules; 0.03 eV in the final-state part alone), 0.03 eV for F (3%; 8 molecules; 0.01 eV in the final-state part alone), 0.18 eV for Si (7%; 6 molecules; 0.11 eV in the final-state part alone) and 0.04 eV for Co (5%; 2 molecules; 0.17 eV in the final-state part alone). In tests on Al, Cu or Ru, a line moved by 0.02 eV on average and 0.07 at most with the holes twice as far apart, at the same coverage (6 holes, in PBEsol); by 0.01 eV on average and 0.02 at most with a finer k-mesh (6 holes, in PBEsol); by 0.04 eV on average and 0.14 at most with a cutoff of 600 eV and exact projectors (6 holes, in r²SCAN). At the top of a tall species the holes' distance moved one by 0.11 eV. No thicker slab of a metal was tested. No shift of a surface species from a free molecule was checked against measurements, and such a one also has the error of the face's vacuum level. The lines are for this coverage, and include the field of the species in the other cells. In three PBEsol tests outside metals, a quarter of the coverage moved a line by 0.14 to 0.37 eV, or 14 to 27% of the species' change to the vacuum level. A line also depends on its structure: bonds 0.02 Å shorter moved one molecule's Hf 4f by 0.22 eV.", "substrate": {"about": "Its own lines are of a hole in a supercell of 81 atoms of the bulk crystal, at the slab's calculated lattice. The scales' crystals have lattices of their own, so even a pure metal's line can differ a little from the one that sets its scale.", "binding_energy_eV": {"Co 2p3/2": {"r²SCAN": 778.54, "RPBE": 778.61, "PBEsol": 778.59}, "Si 2p3/2": {"r²SCAN": 99.39, "RPBE": 99.5, "PBEsol": 99.58}}, "clean_face's_work_function_eV": {"r²SCAN": 5.29, "RPBE": 5.06, "PBEsol": 5.2}, "work_function_with_the_species_in_r²SCAN_eV": 5.04}, "lines": [{"line": "O 1s", "atom": "O1", "which_is": "O in CF3COOH, bonded to C, and to Si of the surface", "atoms_like_it_with_itself": 1, "bond_lengths_ang": {"C": [1.36], "surface Si": [1.73]}, "height_over_the_clean_face's_outermost_heavy_atom_ang": 1.4, "binding_energy_eV": {"r²SCAN": 531.88, "RPBE": 531.81, "PBEsol": 531.97}, "shifts": [{"from": "free CF3COOH's O bonded to C", "eV": {"RPBE": -2.41, "PBEsol": -2.31}, "initial-state_part_in_r²SCAN_eV": 0.92, "final-state_part_in_r²SCAN_eV": -3.21}], "in_r²SCAN": {"bader_charge_without_and_with_the_hole_e": [-1.37, -0.82], "species'_gain_of_bader_electrons_with_the_hole": 0.43, "correction_for_the_hole's_images_already_included_eV": -0.01}}, {"line": "C 1s", "atom": "C2", "which_is": "C in CF3COOH, bonded to 2 O and C, and to Si of the surface", "atoms_like_it_with_itself": 1, "bond_lengths_ang": {"O": [1.36, 1.54], "C": [1.53], "surface Si": [2.03]}, "height_over_the_clean_face's_outermost_heavy_atom_ang": 1.4, "binding_energy_eV": {"r²SCAN": 287.25, "RPBE": 287.11, "PBEsol": 287.26}, "shifts": [{"from": "free CF3COOH's C bonded to 2 O and C", "eV": {"r²SCAN": -3.86, "RPBE": -3.84, "PBEsol": -3.79}, "initial-state_part_in_r²SCAN_eV": 0.12, "final-state_part_in_r²SCAN_eV": -3.98}], "in_r²SCAN": {"bader_charge_without_and_with_the_hole_e": [0.51, -0.19], "species'_gain_of_bader_electrons_with_the_hole": 0.61, "correction_for_the_hole's_images_already_included_eV": -0.01}}, {"line": "F 1s", "atom": "F3", "which_is": "F in CF3COOH, bonded to C", "atoms_like_it_with_itself": 3, "bond_lengths_ang": {"C": [1.33]}, "height_over_the_clean_face's_outermost_heavy_atom_ang": 3.1, "binding_energy_eV": {"r²SCAN": 687.86, "RPBE": 687.79, "PBEsol": 687.82}, "shifts": [{"from": "free CF3COOH's F bonded to C", "eV": {"r²SCAN": -1.43, "RPBE": -1.51, "PBEsol": -1.52}, "initial-state_part_in_r²SCAN_eV": 0.41, "final-state_part_in_r²SCAN_eV": -1.84}], "in_r²SCAN": {"bader_charge_without_and_with_the_hole_e": [-0.66, 0.05], "species'_gain_of_bader_electrons_with_the_hole": 0.35, "correction_for_the_hole's_images_already_included_eV": -0.17}}, {"line": "O 1s", "atom": "O4", "which_is": "O in CF3COOH, bonded to H and C, and to Si of the surface", "atoms_like_it_with_itself": 1, "bond_lengths_ang": {"H": [0.97], "C": [1.54], "surface Si": [1.91]}, "height_over_the_clean_face's_outermost_heavy_atom_ang": 1.4, "binding_energy_eV": {"r²SCAN": 533.66, "RPBE": 533.56, "PBEsol": 533.66}, "shifts": [{"from": "free CF3COOH's O bonded to H and C", "eV": {"r²SCAN": -2.41, "RPBE": -2.55, "PBEsol": -2.46}, "initial-state_part_in_r²SCAN_eV": 1.09, "final-state_part_in_r²SCAN_eV": -3.5}], "in_r²SCAN": {"bader_charge_without_and_with_the_hole_e": [-1.25, -0.81], "species'_gain_of_bader_electrons_with_the_hole": 0.45, "correction_for_the_hole's_images_already_included_eV": -0.01}}, {"line": "C 1s", "atom": "C5", "which_is": "C in CF3COOH, bonded to 3 F and C", "atoms_like_it_with_itself": 1, "bond_lengths_ang": {"F": [1.33, 1.34, 1.35], "C": [1.53]}, "height_over_the_clean_face's_outermost_heavy_atom_ang": 2.8, "binding_energy_eV": {"r²SCAN": 291.93, "RPBE": 291.67, "PBEsol": 291.72}, "shifts": [{"from": "free CF3COOH's C bonded to 3 F and C", "eV": {"r²SCAN": -1.92, "RPBE": -2.0, "PBEsol": -1.99}, "initial-state_part_in_r²SCAN_eV": 0.3, "final-state_part_in_r²SCAN_eV": -2.22}], "in_r²SCAN": {"bader_charge_without_and_with_the_hole_e": [1.88, 0.86], "species'_gain_of_bader_electrons_with_the_hole": 0.45, "correction_for_the_hole's_images_already_included_eV": -0.11}}, {"line": "Si 2p3/2", "atom": "Si6", "which_is": "surface Si bonded to 3 Co and 2 Si, and to C of the species", "atoms_like_it_with_itself": 1, "bond_lengths_ang": {"Co": [2.32, 2.33, 2.41], "Si": [2.5, 2.51], "species C": [2.03]}, "height_over_the_clean_face's_outermost_heavy_atom_ang": -0.1, "binding_energy_eV": {"r²SCAN": 99.26, "RPBE": 99.35, "PBEsol": 99.46}, "shifts": [{"from": "the substrate's own line", "eV": {"r²SCAN": -0.13, "RPBE": -0.14, "PBEsol": -0.12}, "initial-state_part_in_r²SCAN_eV": -0.08, "final-state_part_in_r²SCAN_eV": -0.05}], "in_r²SCAN": {"bader_charge_without_and_with_the_hole_e": [0.76, -0.15], "correction_for_the_hole's_images_already_included_eV": 0.0}}, {"line": "Si 2p3/2", "atom": "Si7", "which_is": "surface Si bonded to 3 Co and 3 Si, and to O of the species", "atoms_like_it_with_itself": 1, "bond_lengths_ang": {"Co": [2.25, 2.26, 2.39], "Si": [2.49, 2.51, 2.62], "species O": [1.91]}, "height_over_the_clean_face's_outermost_heavy_atom_ang": -0.2, "binding_energy_eV": {"r²SCAN": 99.75, "RPBE": 99.8, "PBEsol": 99.89}, "shifts": [{"from": "the substrate's own line", "eV": {"r²SCAN": 0.36, "RPBE": 0.3, "PBEsol": 0.31}, "initial-state_part_in_r²SCAN_eV": 0.43, "final-state_part_in_r²SCAN_eV": -0.07}], "in_r²SCAN": {"bader_charge_without_and_with_the_hole_e": [0.77, -0.04], "correction_for_the_hole's_images_already_included_eV": 0.0}}, {"line": "Si 2p3/2", "atom": "Si8", "which_is": "surface Si bonded to 3 Co and 2 Si, and to O of the species", "atoms_like_it_with_itself": 1, "bond_lengths_ang": {"Co": [2.3, 2.31, 2.41], "Si": [2.49, 2.51], "species O": [1.73]}, "height_over_the_clean_face's_outermost_heavy_atom_ang": -0.2, "binding_energy_eV": {"r²SCAN": 99.76, "RPBE": 99.81, "PBEsol": 99.9}, "shifts": [{"from": "the substrate's own line", "eV": {"r²SCAN": 0.37, "RPBE": 0.32, "PBEsol": 0.32}, "initial-state_part_in_r²SCAN_eV": 0.33, "final-state_part_in_r²SCAN_eV": 0.04}], "in_r²SCAN": {"bader_charge_without_and_with_the_hole_e": [0.99, 0.22], "correction_for_the_hole's_images_already_included_eV": 0.0}}], "agreement_of_the_functionals": {"shifts_whose_sign_they_agree_on": 8, "shifts_whose_sign_they_disagree_on": 0, "their_mean_span": "0.08 eV, or 5% of the shifts' mean size"}, "clean_face's_top_atoms'_binding_energies_in_r²SCAN_eV": ["Si bonded to 3 Co and 3 Si, 0.0 Å deep: 98.54", "Si bonded to 4 Co and 3 Si, 1.4 Å deep: 99.23", "Si bonded to 4 Co, 2.9 Å deep: 99.33"], "structure": {"about": "In Å, with z along the outward normal. The atoms with lines are numbered, and the rest of the species and the slab's nearest atoms follow.", "cell_ang": [[11.259, 0.0, 0.0], [-5.629, 9.75, 0.0], [0.0, 0.0, 22.0]], "atoms": ["O1 0.00 0.00 0.00", "C2 1.28 0.46 0.08", "F3 1.79 -1.16 1.71", "O4 1.20 2.00 0.08", "C5 1.80 0.15 1.49", "Si6 2.52 -0.08 -1.43", "Si7 0.92 2.93 -1.56", "Si8 -0.82 -0.15 -1.52", "F 3.05 0.60 1.65", "F 1.03 0.74 2.44", "H 0.59 2.27 0.79", "Co -0.95 4.11 -1.97", "Co 2.77 4.12 -2.07", "Co -2.83 0.85 -1.99", "Co -0.97 -2.37 -2.11", "Co 2.77 -2.32 -1.99", "Co 4.60 0.84 -1.97", "Co 0.87 0.92 -2.87", "Si 2.87 2.00 -2.79", "Si 0.91 -1.38 -2.82", "Si -1.09 2.02 -2.76", "Si 0.89 5.24 -2.77", "Si -2.89 -1.30 -2.75", "Si 4.67 -1.31 -2.78", "Si -0.98 4.13 -4.29", "Si 2.80 4.13 -4.35"]}, "run_times": ["the ground state of a slab in VASP, in PBEsol and then RPBE and then r²SCAN (89 atoms): 1,686 s on 16 vCPUs (AMD EPYC).", "a core hole of a slab in VASP, in PBEsol and then RPBE and then r²SCAN, 8 runs (89 atoms): 1,186 to 2,222 s each on 16 vCPUs (AMD EPYC, Intel Xeon)."]}